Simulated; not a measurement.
{"formula": "Ta2Ni3Al", "space_group": "P6_3/mmc", "property": "relaxed structure and formation energy", "method": {"name": "r²SCAN", "program": "dft", "known_error": "On magnetic metals in our tests, it missed measured formation enthalpies by 0.08 eV per atom and volumes by 2% on average. Its competing phases and elements may have used any of our builds. Put on one zero, their energies agreed within 0.13 meV per atom in nine of ten, but about one magnetic run in fifty ended in another state."}, "notes": ["A learned potential took the relaxation's first steps, and DFT finished it. No distortion of lower symmetry was looked for, except any that an order of spins or orbitals brings, so the crystal may be unstable against one.", "The values with spin–orbit coupling rest on a further run, with no atom moved and the spins started along c. All the others leave it out.", "The hull is built from a list of measured and predicted phases of these elements, in the same method. Most of those were relaxed by a learned potential and then loosely by DFT, which in a few left the potential's cell as it was.", "In our tests the cohesive energies of 22 transition metals missed by 0.4 eV per atom on average, and a compound carries its elements' errors in proportion.", "The states at the Fermi level are averaged over about 0.1 eV.", "The formation energy is relative to bcc Ta, ferromagnetic fcc Ni and fcc Al.", "Our list of phases has no other structure of this formula, so none was compared.", "The magnetic orders were compared without spin–orbit coupling, which is strong on Ta, and can change which is lowest."], "caution": "Some of these results are doubtful; see the notes after them.", "structure": {"cell": {"a": 4.871, "c": 7.722}, "sites": [["Ta", "4f", "1/3", "2/3", 0.0643], ["Ni", "6h", 0.8289, 0.6578, 0.25], ["Al", "2a", 0, 0, 0]], "relaxed_in": "r²SCAN", "before_relaxation": {"source": "a calculated one from the Alexandria database", "space_group": "P6_3/mmc", "cell": {"a": 4.913, "c": 7.756}, "sites": [["Ta", "4f", "1/3", "2/3", 0.0558], ["Ni", "6h", 0.8285, 0.657, 0.25], ["Al", "2a", 0, 0, 0]]}}, "values": {"formation_energy_eV_per_atom": -0.385, "energy_above_hull_meV_per_atom": 37, "cohesive_energy_eV_per_atom": 5.96, "band_gap_eV": 0.0, "states_at_fermi_level_per_eV_per_atom": 0.97, "unenhanced_sommerfeld_coefficient_mJ_per_K2_per_mol_of_atoms": 2.29, "density_g_per_cm3": 11.82, "volume_Å3_per_atom": 13.22, "magnetic_order": "ferromagnetic", "kind_of_order_is_decided_in_this_method": true, "net_moment_μB_per_formula_unit": 2.33, "formation_energy_with_spin_orbit_eV_per_atom": -0.387, "band_gap_with_spin_orbit_eV": 0.0, "states_at_fermi_level_with_spin_orbit_per_eV_per_atom": 0.94, "dimensions_of_bonding": 3, "is_polar": false, "nearest_neighbours_Å": {"Ni–Ni": 2.37, "Ni–Al": 2.41, "Ta–Ni": 2.79}, "neighbours": {"Ta": "9 Ni (3 at 2.79 and 6 at 2.83 Å), 3 Al at 2.86 Å and 4 Ta (1 at 2.87 and 3 at 2.98 Å)", "Ni": "4 Ni (2 at 2.37 and 2 at 2.50 Å), 2 Al at 2.41 Å and 6 Ta (2 at 2.79 and 4 at 2.83 Å) [icosahedron]", "Al": "6 Ni at 2.41 Å and 6 Ta at 2.86 Å [icosahedron]"}, "shortest_distances_of_other_pairs_Å": {"Al–Al": 3.86}, "lowest_mixture_of_other_formulas": [{"formula": "Ni2TaAl", "space_group": "P6_3/mmc", "share_of_atoms": 0.667, "formation_energy_eV_per_atom": -0.488, "structure_is_from": "Alexandria"}, {"formula": "Ta2Ni", "space_group": "I4/mcm", "share_of_atoms": 0.2, "formation_energy_eV_per_atom": -0.253, "structure_is_from": "the Materials Project"}, {"formula": "TaNi3", "space_group": "I4/mmm", "share_of_atoms": 0.133, "formation_energy_eV_per_atom": -0.341, "structure_is_from": "the Materials Project"}], "energy_above_that_mixture_meV_per_atom": 37}, "notes_on_the_results": {"notes": ["DFT often gives a metal weak moments that the real one lacks, so this one's may not be real."]}, "run_times": {"relaxation_and_ground_state": ["The learned potential PET-OMat, first guess at the structure, which DFT may not use (12 atoms): 9 s on 4 vCPUs (AMD EPYC).", "r²SCAN single point, 11 runs (12 atoms): from 10 s (245 k-points, light settings) to 31 s (245 k-points, spin-polarised, light settings) on 4 vCPUs, summing to 3.9 min.", "r²SCAN single point, 5 runs (spin-polarised): from 17 s to 54 s (both of those: 24 atoms, 160 k-points, light settings) on 16 vCPUs, summing to 2.9 min.", "r²SCAN relaxation, 3 runs: from 14 s (12 atoms, 320 k-points, 6 steps) to 68 s (24 atoms, 128 k-points, spin-polarised, 5 steps) on 16 vCPUs (Intel Xeon), summing to 1.8 min.", "r²SCAN single point with band energies (12 atoms, 700 k-points, bands at 138 k-points, spin-polarised): 13 s on 16 vCPUs (AMD EPYC).", "r²SCAN single point with density of states (12 atoms, 144 k-points, 1,152-point k-mesh for the density of states, spin-polarised): 9 s on 16 vCPUs (AMD EPYC).", "r²SCAN+SOC single point with density of states (12 atoms, 144 k-points, 1,152-point k-mesh for the density of states): 47 s on 16 vCPUs (Intel Xeon).", "Together these used 1.8 vCPU-hours."]}}